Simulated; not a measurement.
{"formula": "CaRhSi2", "space_group": "Pnma", "property": "electric field gradients and quadrupole couplings", "method": {"name": "r²SCAN", "program": "dft", "known_error": "In our tests on 74 crystals, 83 quadrupole couplings of various elements lay typically 10% from the measured ones, and within 25% four times in five, though small ones can be far off."}, "notes": ["The gradients are for atoms at rest. Vzz is the tensor's principal value of largest size. A coupling is the size of eQVzz/h, for the isotope's tabulated quadrupole moment Q (Stone, IAEA, INDC(NDS)-0833, 2021). A site's number counts its element's sites in the structure's order."], "caution": "Some of these results are doubtful; see the notes after them.", "structure": {"cell": {"a": 7.29, "b": 3.864, "c": 10.187}, "sites": [["Ca", "4c", 0.1364, 0.25, 0.1264], ["Rh", "4c", 0.0096, 0.25, 0.6177], ["Si", "4c", 0.1734, 0.25, 0.8205], ["Si", "4c", 0.1843, 0.25, 0.4247]], "relaxed_in": "r²SCAN", "starting_structure": "a calculated one from the Alexandria database"}, "values": {"sites": {"Ca": {"Vzz_1e21_V_per_m2": 0.27, "asymmetry": 0.36, "Vzz_axis": "towards a neighbouring Si", "isotope": "43Ca", "quadrupole_coupling_size_MHz": 0.264, "highest_NQR_line_MHz": 0.056}, "Rh": {"Vzz_1e21_V_per_m2": -4.66, "asymmetry": 0.67}, "Si1": {"Vzz_1e21_V_per_m2": 2.27, "asymmetry": 0.34}, "Si2": {"Vzz_1e21_V_per_m2": -1.66, "asymmetry": 0.69}}}, "ground_state": {"method": "r²SCAN", "program": "dft", "energy_above_hull_meV_per_atom": 51, "magnetic_order": "none"}, "notes_on_the_results": {"notes": ["At Ca, a coarser mesh of k-points changes the gradient by 5%.", "At Rh, Si1 and Si2, a coarser mesh of k-points may change the gradient by up to a quarter, or by 0.04 × 10²¹ V/m² where it is small.", "The remaining notes are on the crystal's structure and ground state.", "The crystal lies 51 meV per atom above another structure of this formula, one from Alexandria in space group P2_1/m."]}, "run_times": {"this_property": ["r²SCAN single point with electric field gradients, 2 runs (16 atoms): 16 s (336 k-points) and 20 s (650 k-points) on 16 vCPUs (Intel Xeon)."]}}